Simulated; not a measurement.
{"formula": "Rb2LiCaCl5", "space_group": "Cmc2_1", "property": "relaxed structure and formation energy", "method": {"name": "r²SCAN+rVV10", "program": "dft"}, "notes": ["A learned potential took the relaxation's first steps, and DFT finished it. No distortion of lower symmetry was looked for, except any that an order of spins or orbitals brings, so the crystal may be unstable against one.", "The hull is built from a list of measured and predicted phases of these elements, in the same method. Most of those were relaxed by a learned potential and then loosely by DFT, which in a few left the potential's cell as it was.", "A label such as Rb1 counts that element's sites, in the structure's order.", "The formation energy is relative to bcc Rb, bcc Li, fcc Ca and Cl₂ molecules.", "Our list of phases has no other structure of this formula, so none was compared.", "The gap of a halide in r²SCAN+rVV10 is typically 25 to 35% too narrow, by our tests."], "structure": {"cell": {"a": 4.177, "b": 18.342, "c": 13.104}, "sites": [["Rb", "4a", 0, 0.1065, 0], ["Rb", "4a", 0, 0.1286, 0.3689], ["Li", "4a", 0, 0.4481, 0.2405], ["Ca", "4a", 0, 0.2049, 0.6654], ["Cl", "4a", 0, 0.0559, 0.652], ["Cl", "4a", 0, 0.288, 0.0281], ["Cl", "4a", 0, 0.3138, 0.3031], ["Cl", "4a", 0, 0.3494, 0.6811], ["Cl", "4a", 0, 0.5011, 0.3966]], "relaxed_in": "r²SCAN+rVV10", "before_relaxation": {"source": "a calculated one from the Alexandria database", "space_group": "Cmc2_1", "cell": {"a": 4.222, "b": 18.849, "c": 13.827}, "sites": [["Rb", "4a", 0, 0.103, 0], ["Rb", "4a", 0, 0.1297, 0.3521], ["Li", "4a", 0, 0.4398, 0.2365], ["Ca", "4a", 0, 0.2043, 0.6498], ["Cl", "4a", 0, 0.0577, 0.6499], ["Cl", "4a", 0, 0.2893, 0.0172], ["Cl", "4a", 0, 0.3119, 0.2822], ["Cl", "4a", 0, 0.3461, 0.6695], ["Cl", "4a", 0, 0.4987, 0.3839]]}}, "values": {"formation_energy_eV_per_atom": -2.436, "energy_above_hull_meV_per_atom": 16, "cohesive_energy_eV_per_atom": 3.78, "band_gap_eV": 5.67, "gap_is_direct": true, "least_direct_gap_eV": 5.67, "density_g_per_cm3": 2.61, "volume_Å3_per_atom": 27.89, "magnetic_order": "none", "dimensions_of_bonding": 3, "is_polar": true, "nearest_neighbours_Å": {"Li–Cl": 2.27, "Ca–Cl": 2.66, "Rb–Cl": 3.16}, "neighbours": {"Rb1": "8 Cl at 3.18 to 3.63 Å", "Rb2": "8 Cl (7 at 3.16 to 3.50 and 1 at 3.94 Å) [1 more Cl at 4.42 Å]", "Li": "4 Cl (1 at 2.27, 2 at 2.39 and 1 at 2.60 Å) [LiCl₄, with angles of 97, 117 and 122°]", "Ca": "6 Cl at 2.66 to 2.78 Å [CaCl₆ octahedron, angles 82 to 98°]", "Cl1": "2 Li at 2.39 Å (122° apart), 1 Ca at 2.74 Å and 2 Rb at 3.58 and 3.94 Å", "Cl2": "2 Ca at 2.76 Å (98° apart) and 3 Rb (2 at 3.32 and 1 at 3.35 Å)", "Cl3": "1 Li at 2.60 Å, 2 Ca at 2.78 Å and 3 Rb (1 at 3.50 and 2 at 3.63 Å)", "Cl4": "1 Ca at 2.66 Å and 4 Rb (2 at 3.25 and 2 at 3.26 Å)", "Cl5": "1 Li at 2.27 Å and 4 Rb (2 at 3.16 and 2 at 3.18 Å)"}, "shortest_distances_of_other_pairs_Å": {"Li–Ca": 3.63}, "lowest_mixture_of_other_formulas": [{"formula": "Rb4CaCl6", "space_group": "R-3c", "share_of_atoms": 0.407, "formation_energy_eV_per_atom": -2.455, "structure_is_from": "Alexandria"}, {"formula": "RbCaCl3", "space_group": "Pnma", "share_of_atoms": 0.37, "formation_energy_eV_per_atom": -2.646, "structure_is_from": "Alexandria"}, {"formula": "LiCl", "space_group": "Fm-3m", "share_of_atoms": 0.222, "formation_energy_eV_per_atom": -2.126, "structure_is_from": "the Materials Project"}], "energy_above_that_mixture_meV_per_atom": 16}, "notes_on_the_results": {"notes": ["Through its 4 Cl, Li shares edges with 2 Ca, and corners with 2 Li (Li–Cl–Li 122°). Through its 6 Cl, Ca shares edges with 2 Li and 2 Ca. That count leaves out Rb.", "No moments survive from a start with parallel spins.", "The band gap is direct, at the zone-boundary point k = (0, 1, 0). The valence bands are as high at Γ, to within 0.01 eV. Here k is in the reciprocal axes of the conventional cell."], "on_the_method": {"known_error": "On compounds with a large volume per atom in our tests, it missed measured formation enthalpies by 0.06 eV per atom and volumes by 1.7% on average. Its competing phases and elements may have used any of our builds. Put on one zero, their energies agreed within 0.13 meV per atom in nine of ten, but about one magnetic run in fifty ended in another state."}}, "run_times": {"relaxation_and_ground_state": ["The learned potential PET-MAD, first guess at the structure, which DFT may not use (18 atoms): 10 s on 4 vCPUs (AMD EPYC).", "r²SCAN+rVV10 single point (18 atoms, 20 k-points, spin-polarised): 64 s on 4 vCPUs (Intel Xeon).", "r²SCAN+rVV10 single point (18 atoms, 80 k-points): 20 s on 16 vCPUs (Intel Xeon).", "r²SCAN+rVV10 relaxation (18 atoms, 20 k-points, 6 steps): 10 s on 16 vCPUs (AMD EPYC).", "r²SCAN+rVV10 single point with band energies (18 atoms, 20 k-points, bands at 48 k-points): 12 s on 16 vCPUs (AMD EPYC).", "r²SCAN+rVV10 single point with band energies (18 atoms, 20 k-points, bands at 8 k-points): 11 s on 4 vCPUs (AMD EPYC).", "Together these used 17 vCPU-minutes."]}}